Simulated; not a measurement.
{"formula": "Ba2HgSn", "space_group": "Fm-3m", "property": "band gap", "method": {"name": "HSE06, without phonons or spin–orbit coupling, but for the values that name the coupling", "program": "dft", "known_error": "In our tests on 27 semiconductors to which it gave under 1 eV, HSE06 missed the measured gap by 0.2 eV on average."}, "notes": ["HSE06's band edges were sought on its k-mesh, at points where the ground state's bands lie at or near their edges, and where its own levels pointed to a narrower gap. So a place that symmetry doesn't fix is usually taken from those bands, and is only rough.", "The change that spin–orbit coupling makes to the gap is from HSE06 made self-consistent with it.", "The gap with the coupling is the one to compare with measurement.", "In our tests on 16 gaps under 4 eV, HSE06 with the coupling was 0.2 eV narrower than measured on average, and it can be 1 eV narrower in an ionic crystal.", "Coordinates of k are in the reciprocal axes of the conventional cell."], "caution": "Some of these results are doubtful; see the notes after them.", "structure": {"cell": {"a": 8.446}, "sites": [["Ba", "8c", 0.25, 0.25, 0.25], ["Hg", "4a", 0, 0, 0], ["Sn", "4b", 0.5, 0.5, 0.5]], "relaxed_in": "r²SCAN", "starting_structure": "a calculated one from the Open Quantum Materials Database"}, "values": {"band_gap_eV": 0.26, "gap_type": "indirect", "valence_top_at": "near k = (0.4, 0.4, 0.4)", "conduction_bottom_at": "near k = (0.4, 0, 0)", "least_direct_gap_eV": 0.48, "least_direct_gap_at": "L", "band_gap_with_spin_orbit_eV": 0.1, "gap_type_with_spin_orbit": "indirect, but nearly direct", "least_direct_gap_with_spin_orbit_eV": 0.12}, "ground_state": {"method": "r²SCAN", "program": "dft", "energy_above_hull_meV_per_atom": 0, "band_gap_eV": 0.19, "band_gap_with_spin_orbit_eV": 0.0, "magnetic_order": "none"}, "notes_on_the_results": {"notes": ["In so narrow a gap the coupling may have inverted the bands, which this calculation doesn't check."]}, "run_times": {"this_property": ["HSE06 single point with band energies, 2 runs (4 atoms, 5×5×5 k-mesh): 13 s (bands at 4 k-points) and 24 s (bands at 3 k-points) on 16 vCPUs (Intel Xeon).", "HSE06+SOC single point with band energies, 4 runs (4 atoms, 5×5×5 k-mesh): from 93 s (bands at 1 k-point) to 3.1 min (bands at 4 k-points) on 16 vCPUs (Intel Xeon), summing to 8.2 min.", "Together these used 2.4 vCPU-hours."]}}